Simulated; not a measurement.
{"film": "amorphous In–Ga–Sn–Zn oxide (In:Ga:Sn:Zn = 2:1:1:2)", "defect": "a proton", "series": "Protons in whole cells of amorphous oxides, from film to film", "method": "Plane-wave PAW DFT in our DFT code, at the one k-point (¼, ¼, ¼) and at the film's own fixed lattice. r²SCAN found the structures, with the middle of a smooth cutoff at 330 eV in the searches and then at 540 eV. HSE06, DD-PBE0 and HISS are single points at those structures, at 510 eV. DD-PBE0 has 1/ε∞ = 0.259 of exact exchange, by the film's calculated ε∞, and HISS is a double range-separated hybrid. An even number of electrons was relaxed without spin, and then tested for a lower magnetic state in r²SCAN, but not in the hybrids. \"HSE06, relaxed\" has each structure converged again in HSE06. The search alone was at the k-point (½, ½, ½). A site is named by the metals about its O in the perfect film. The proton was relaxed from three starts on every O, and from more on the lower ones, with no anneal of the film. The hydride was relaxed in holes throughout the cell, and again about the lowest. A minimum or a hop wasn't kept if its atoms that move over 0.5 Å are 20 or more, and form a chain across the cell, and so join their own images. A glass can relax for good when it's disturbed. So at low or limiting minima the defect was undone and the film relaxed, and any gain of over 0.05 eV was added back there, and at each minimum that is nearer to that film than to the first. That test can miss a gain, so a low site may still owe some of its depth to one. It can also find a gain that a form hadn't taken, which puts that form too high. H⁻ was also searched at a few single sites of the same cell, at (¼, ¼, ¼) and with its hops. The lowest of those forms count too where, after tests for a chain and for a gain, they lie clearly under the others in r²SCAN or in a hybrid's single point. At −1, H was also searched throughout the cell as a hydroxyl beside two electrons that metals trap, mostly by drawing two metals together as the O between them made way, or by making room for a lone pair on any Sn, Sb or Ge. That search was at (¼, ¼, ¼), and passed over any form whose undoing left the glass itself lower. Each such form has its own correction for images. It had no hops, so how fast it arises is unknown. The table's energies are r²SCAN single points at 540 eV on the search's structures. An O's lowest minimum may also be one that the search for hops came upon, and the low sites were searched hardest. The cell's lowest were relaxed again at 540 eV. A formation energy has the Fermi level at the same method's conduction edge, with the atoms at rest, counts O from ½O₂ and H from ½H₂, and has Kumagai and Oba's correction for a charge's images, as the mean over the cell's converged structures at that charge. The level is the Fermi level at which the lowest forms that were found at the two charges tie, wherever they lie in the cell. It's counted from that edge, so one in the gap is negative. Lengths, charges and harmonic wavenumbers are r²SCAN's. A metal counts as bonded to O and to H within 2.65 and 2.45 Å for In, 2.35 and 2.2 Å for Ga, 2.6 and 2.35 Å for Sn and 2.5 and 2.25 Å for Zn. A bond to O is broken or made if it passes that by 0.15 Å on both sides.", "film's_making": "The film is modelled by 6 cubic and periodic cells of 145 atoms, with no surface and no hydrogen of their own. They're fully oxidised (In at +3, Ga at +3, Sn at +4, Zn at +2), so no cation dopes them, and they have no carriers. A learned potential cooled each from a melt, at 30 K/ps from 1,900 to 700 K, at no pressure. Its cations began mixed at random, and cells so small can't show whether they would separate. 1 more of this film's cells was dropped for beginning to crystallise. r²SCAN relaxed the cells to zero pressure, though a cube keeps a shear stress, mostly of 1 to 2 GPa, and aged them: it put a vacancy (neutral, and +2) or a proton at each O, or a hydride beside each metal atom, relaxed, undid that and relaxed again, and kept forms that were over 0.04 eV lower with no O–O or metal–metal bond. A wider search can still find lower ones. A sputtered or ALD film isn't made so, and its structure may differ.", "known_errors": "The following tests are of the same methods in amorphous In–Ga–Zn oxides, and not in this film. In six cells of different compositions, r²SCAN's search for the proton went on with more starts at every O and about 70% more hops, which lowered the lowest site in one, by 0.06 eV. An anneal by a learned potential, of 32 ps at up to 900 K, then led to a deeper site in two, by 0.12 and 0.18 eV (9 and 15% of the long-range barrier), or in all six, by up to 0.5, if changes that span the cell count. None of those cells was of lowered density. Some of a site's depth in a hybrid may be a gain of the film's that r²SCAN lacks. The remaining tests were of defects at single sites in such films. Forms in five compositions were relaxed again in cells eight times as large, in r²SCAN at the lower cutoff and with no new search. Some bare vacancies then gave their electrons to the band, and fell by 0.4 to 1.5 eV (30% of r²SCAN's gap or more), so the small cell can hold forms that a film wouldn't. They were all three neutral ones whose filled level lay within 0.3 eV of the conduction edge, three of 13 from there to 0.7, and seven of nine at +1 within 0.6, but none of 13 deeper forms. With electrons kept at the defect, 39 levels moved by 0.05 eV (root mean square; 4% of that gap), and 81 formation energies by 0.06, but 20 others, in which more than five atoms move over 0.5 Å, by 0.18 (15%). At the same structures, 16 r²SCAN levels differed in VASP by 0.04 eV, and 40 formation energies by 0.07 (root mean squares; 3 and 5% of the gap). From each method's conduction edge, 29 levels lay on average 0.57 eV higher in r²SCAN than in the RPA with G₀W₀'s edge, and 0.40 higher in HSE06 (19 and 14% of G₀W₀'s gap). DD-PBE0's and HISS's differed from the RPA's by 2 and 5% of it (root mean squares), though their gaps are 17% wider. Those tests were made before the hydroxyl was searched at −1. With about twice the starts its energy stayed within 0.05 eV at 17 of 24 sites, fell at six, by up to 0.3 eV (about 25% of r²SCAN's gap), and rose at one, by 0.4. A site then also starts from the whole cell's other minima, which lowered about one in eight, by a median of 0.3 eV and up to 1.2. Others may be missed by as much. In cells eight times as large, 20 forms with two electrons trapped beside one H were relaxed again too. Five of the nine whose filled level lay over r²SCAN's conduction edge or within 0.3 eV of it gave them to the band, but none of 11 deeper ones. With their electrons kept, their levels moved by 0.05 eV (root mean square; 3% of r²SCAN's gap). With the hydroxyl, 13 r²SCAN levels differed in VASP by 0.02 eV (2% of the gap), and 11 lay on average 0.57 eV over the RPA's, HSE06's 0.36 over, DD-PBE0's 0.04 under and HISS's 0.06 over (19, 12, 1 and 2% of G₀W₀'s gap). The correction for images puts its whole charge at the H, which by a model of two point charges lowers its level by about 0.02 eV.", "lab_check": "Nothing that this method gives for defects in this film has been checked against measurements. Against six measured amorphous oxides with Sn or Mg, HSE06's gaps were on average 31% too narrow, and HISS's and DD-PBE0's 12 and 15% off (root mean squares). What follows is of the same method in oxides of In, Ga and Zn alone. We found no measured thermodynamic level or formation energy of this defect in an amorphous film, so those and their trends with composition are unchecked. r²SCAN and HSE06 make H a shallow donor in crystalline ZnO, In₂O₃ and β-Ga₂O₃, as H or muonium is observed to be, while DD-PBE0 and HISS put its (+1/−1) level 0.3 eV under β-Ga₂O₃'s conduction edge. In dense amorphous InGaZnO₄ each method makes the lowest H⁺ stabler than the lowest H⁻ up to the conduction edge, in all eight cells, and in HSE06 no neutral atom was stable at any of 58 sites, as measured carriers and muons imply. A hydroxyl beside two trapped electrons, which was searched after that check, is stabler than the cell's lowest H⁺ at the edge in one of them in DD-PBE0 and HISS, and in none in r²SCAN or HSE06. With no bar set, H⁻'s filled level there (at the 50 or so sites where it stood out from the valence band) was on average 27% shallower in HSE06 than a measured state that grows with H but may be OH's, and 3 to 6% deeper in HISS and DD-PBE0. Five of hydrogen's harmonic wavenumbers in crystalline ZnO and In₂O₃ were 5.3% from measured ones in r²SCAN (root mean square, with the stretches' anharmonicity taken out), which just misses our bar of 5%. HSE06's gap of amorphous InGaZnO₄ is 21% under measured ones, and DD-PBE0's and HISS's are 8 to 9% over.", "cell": {"name": "cell 3", "atoms": "In20 Ga10 Sn10 Zn20 O85", "side_Å": 12.19, "film's_density_g/cm³": 6.36, "defects_per_cm³": "6e+20"}, "table_in_r²SCAN": {"columns": "the O and its metals; and at its lowest minimum, H's distances to that O and to the next in Å, the furthest move of an atom of the film in Å, and the energy. Energies are in eV, over the table's lowest.", "rows": ["60 In2SnZn 1.057 1.40 0.7 0.54", "61 In3Zn 1.020 1.55 1.1 0.62", "62 GaSnZn 0.990 1.64 0.5 0.54", "63 SnZn2 0.974 2.05 0.4 0.68", "64 In3Zn 1.070 1.40 0.7 0.96", "65 GaSnZn2 0.970 2.24 0.8 0.86", "66 In2Sn2 1.000 1.59 0.4 0.66", "67 In2Zn 0.996 1.72 0.3 0.00", "68 In2Sn 0.978 2.02 0.6 1.07", "69 InZn3 0.981 1.83 0.8 0.33", "70 In2SnZn 1.008 1.72 0.6 0.65", "71 Sn2Zn 0.967 2.27 0.3 0.62", "72 Sn2Zn 0.989 1.86 0.4 0.79", "73 In2GaZn 1.036 1.50 0.6 0.81", "74 In3Sn 0.984 1.95 0.7 1.54", "75 In3 0.996 1.73 0.4 0.27", "76 InGaSn 1.038 1.46 0.3 0.90", "77 InGaZn 0.974 1.83 0.8 0.13", "78 GaSnZn 1.001 1.62 0.6 0.74", "80 InSnZn2 1.001 1.60 0.7 0.42", "81 In3 0.970 2.41 0.3 0.50", "82 In4Zn 1.002 1.54 0.9 0.76", "83 In2GaSn 0.972 2.08 0.6 1.32", "84 In2Sn 0.999 1.71 0.5 0.42", "85 InGaSn 0.980 2.05 0.5 0.80", "86 In2Zn 0.989 1.70 0.3 0.30", "87 Sn2Zn 0.980 1.74 0.9 0.75", "88 SnZn3 0.968 2.49 1.3 0.73", "89 In3Sn 0.982 2.01 0.4 1.30", "90 Ga2Zn 0.987 1.82 1.4 0.22", "91 InZn3 0.973 1.93 0.7 0.57", "92 In3Ga 0.972 1.92 0.7 0.38", "93 GaSnZn2 0.978 2.00 0.6 0.75", "94 InSn2 1.028 1.55 0.4 0.44", "95 InGaZn 0.999 1.75 0.4 0.21", "96 InGa2 1.005 1.58 0.5 0.43", "97 InGaSn 0.976 2.60 0.3 0.63", "98 InZn2 0.970 2.54 0.3 0.04", "99 In2GaZn 0.973 2.08 0.3 0.09", "100 SnZn3 0.985 1.77 0.6 0.69", "101 In2SnZn 1.007 1.65 0.9 0.58", "102 InSnZn 1.016 1.61 0.5 0.41", "103 In3Ga 0.996 1.74 0.6 1.00", "104 In2Sn 0.975 2.08 0.4 0.75", "105 InGaZn 0.982 2.05 0.8 0.88", "106 In2Ga 0.985 1.82 0.4 0.84", "107 InSnZn2 1.038 1.44 0.7 0.52", "108 In2Ga2Sn 1.036 1.49 0.8 1.09", "109 In2Zn2 1.000 1.62 1.2 0.74", "110 In2Sn 0.979 1.89 0.4 0.57", "111 In3Sn 1.003 1.64 0.4 1.51", "112 In4 0.969 2.05 0.3 0.56", "113 GaSnZn 1.059 1.41 0.4 0.41", "114 GaSn2 1.000 1.72 0.2 0.34", "115 InGaZn2 0.972 2.42 0.3 0.82", "116 Sn3Zn 1.004 1.65 0.7 0.75", "117 GaSnZn2 0.997 1.69 0.8 1.04", "119 InSnZn2 1.006 1.66 0.6 0.47", "120 InGaSn 1.004 1.60 1.2 1.14", "121 InGaZn 0.990 1.75 0.2 0.51", "122 In2Zn2 0.980 2.03 1.6 0.51", "123 GaSnZn 1.031 1.49 0.2 0.91", "124 In2SnZn 0.997 1.68 1.1 0.87", "125 SnZn3 1.004 1.65 1.2 0.43", "126 InSnZn 0.992 1.69 0.4 0.23", "127 In2SnZn 0.984 1.75 0.7 0.84", "128 InGa2 0.966 2.71 0.8 0.83", "129 In2Sn 0.972 2.30 0.2 0.43", "130 InGaSnZn 1.004 1.63 0.4 0.72", "131 GaSnZn 0.987 1.83 0.9 0.41", "132 InGaSn 1.052 1.50 0.4 0.83", "133 InZn3 0.982 1.87 0.4 0.78", "134 In2Zn2 1.047 1.46 0.8 0.35", "135 In2Zn2 0.991 1.64 0.9 0.07", "136 In2Ga 0.970 2.35 0.3 0.08", "137 Ga2Zn2 0.994 1.64 1.1 0.54", "138 In2Ga 0.986 1.75 0.3 1.13", "139 In2Ga2 0.978 1.80 0.4 0.96", "140 GaSnZn2 0.983 1.70 1.4 0.52", "141 Zn4 1.012 1.59 1.5 0.10", "142 In2Ga 0.969 2.23 0.8 0.54", "143 In2Ga2 0.981 1.81 0.5 1.53", "144 InSnZn2 0.979 1.89 1.2 0.74"], "mean_eV": 0.65, "standard_deviation_eV": 0.33, "mean_by_metals_eV": {"In2Zn2": "0.42 at 4 sites", "InGaZn": "0.43 at 4 sites", "InSnZn2": "0.54 at 4 sites", "InZn3": "0.56 at 3 sites", "GaSnZn": "0.60 at 5 sites", "SnZn3": "0.61 at 3 sites", "In2Sn": "0.65 at 5 sites", "In2Ga": "0.65 at 4 sites", "In2SnZn": "0.70 at 5 sites", "Sn2Zn": "0.72 at 3 sites", "GaSnZn2": "0.79 at 4 sites", "InGaSn": "0.86 at 5 sites", "In3Sn": "1.45 at 3 sites"}}, "O_on_which_no_minimum_was_kept": {"GaSnZn": 1, "InGaSnZn": 1}, "cell's_gap_eV": {"r²SCAN": 1.31, "HSE06": 2.4, "DD-PBE0": 3.19, "HISS": 3.33, "HSE06, relaxed": 2.49}, "lowest_at_charge_+1": [{"site": "O 67 (In2Zn)", "its_metals_in_the_perfect_film_(and_how_many_O_each_has)": "Zn at 1.99 Å (4 O), In at 2.11 Å (5 O), In at 2.13 Å (6 O)", "hydrogen_is": "a hydroxyl", "hydrogen": [{"nearest_O_Å": 0.996, "next_O_Å": 1.72, "between_those_O_Å": 2.7, "nearest_O's_metals": "Zn at 2.03 Å (4 O), In at 2.27 Å (6 O), In at 2.39 Å (6 O)", "Bader_charge_e": 0.61}], "H's_wavenumbers_cm⁻¹": [3120, 1159, 956], "film's_change": {"furthest_move": "In by 0.32 Å"}, "atoms_within_3.5_Å_xyz": "H 0.00 0.00 0.00; O -0.09 -0.98 0.14; O -0.09 1.64 -0.53; Zn -0.42 -1.07 2.14; In 1.21 0.76 -2.08; In -2.33 -1.14 -0.20; O 2.60 -0.27 -0.81; In 1.41 -2.30 -1.17; O -2.33 -0.65 1.82; O 1.88 0.64 2.40; Zn -1.72 2.06 -1.67; Ga -0.23 3.12 0.50; O 0.81 -1.29 -2.81; O -3.08 0.89 -0.87; In 3.10 -0.67 1.26; O -2.19 -1.55 -2.17", "formation_energy_eV": {"r²SCAN": -1.12, "HSE06": -0.97, "DD-PBE0": -0.63, "HISS": -0.61, "HSE06, relaxed": -0.93}}, {"site": "O 98 (InZn2)", "its_metals_in_the_perfect_film_(and_how_many_O_each_has)": "Zn at 1.88 Å (4 O), Zn at 1.89 Å (4 O), In at 2.02 Å (6 O)", "hydrogen_is": "a hydroxyl", "hydrogen": [{"nearest_O_Å": 0.97, "next_O_Å": 2.54, "between_those_O_Å": 2.82, "nearest_O's_metals": "Zn at 2.03 Å (4 O), Zn at 2.06 Å (4 O), In at 2.19 Å (6 O)", "Bader_charge_e": 0.58}], "H's_wavenumbers_cm⁻¹": [3676, 875, 814], "film's_change": {"furthest_move": "O by 0.33 Å", "bonds_broken": "1 Ga–O"}, "atoms_within_3.5_Å_xyz": "H 0.00 0.00 0.00; O 0.84 0.48 -0.05; Zn 0.30 2.43 -0.03; Zn 1.70 -0.18 -1.80; In 1.76 -0.25 1.80; O -1.47 1.94 -0.73; O -2.26 -0.65 1.12; O 1.21 -2.17 0.88; O 0.10 -0.02 -2.88; Ga -2.64 1.07 0.46; O 0.10 0.67 2.93; In -1.89 0.62 -2.67; O -1.61 -2.86 -1.03", "formation_energy_eV": {"r²SCAN": -1.09, "HSE06": -0.89, "DD-PBE0": -0.56, "HISS": -0.51, "HSE06, relaxed": -0.86}}, {"site": "O 99 (In2GaZn)", "its_metals_in_the_perfect_film_(and_how_many_O_each_has)": "Zn at 2.01 Å (4 O), Ga at 2.07 Å (5 O), In at 2.21 Å (6 O), In at 2.22 Å (6 O)", "hydrogen_is": "a hydroxyl", "hydrogen": [{"nearest_O_Å": 0.973, "next_O_Å": 2.08, "between_those_O_Å": 2.72, "nearest_O's_metals": "Zn at 2.09 Å (4 O), In at 2.29 Å (6 O), In at 2.29 Å (6 O)", "Bader_charge_e": 0.58}], "H's_wavenumbers_cm⁻¹": [3598, 881, 787], "film's_change": {"furthest_move": "Ga by 0.35 Å", "bonds_broken": "1 Ga–O"}, "atoms_within_3.5_Å_xyz": "H 0.00 0.00 0.00; O 0.61 -0.51 0.56; O 0.18 2.06 -0.22; In 1.12 1.51 1.53; Ga -0.95 -2.30 -0.55; Zn 2.12 -1.37 -0.60; Zn 0.86 1.64 -1.94; O 0.57 -2.13 -1.53; In -0.14 -1.52 2.47; O -1.57 -2.28 1.15; O -2.43 -1.44 -1.38; O -3.04 0.85 0.83; O 2.96 1.36 0.68; O 1.19 0.15 3.18", "formation_energy_eV": {"r²SCAN": -1.04, "HSE06": -0.92, "DD-PBE0": -0.6, "HISS": -0.69, "HSE06, relaxed": -0.88}}], "lowest_H⁻_at_charge_−1,_from_142_starts": [{"hydrogen_is": "H on metal", "hydrogen": [{"nearest_O_Å": 2.504, "its_metals": "Zn at 1.66 Å (3 O), Zn at 1.73 Å (3 O), Zn at 2.17 Å (4 O)", "Bader_charge_e": -0.43}], "H's_wavenumbers_cm⁻¹": [1548, 868, 771], "film's_change": {"furthest_move": "Zn by 0.68 Å", "move_over_0.5_Å": "1 Zn and 2 O", "bonds_broken": "1 Ga–O and 2 Zn–O", "bonds_made": "1 In–O"}, "atoms_within_3.5_Å_xyz": "H 0.00 0.00 0.00; Zn 0.44 -1.60 -0.05; Zn -0.22 1.20 -1.22; Zn 0.93 0.55 1.88; O -2.47 0.18 0.35; O 2.49 0.31 0.49; O -1.46 -2.28 -0.63; O 0.74 2.38 1.28; O -0.43 -0.51 2.85; O 0.11 0.08 -2.94; O 1.86 -1.95 -1.30; O 1.39 2.22 -1.64; O -1.63 2.55 -0.71; Ga -2.94 -1.13 -0.83; O 0.33 -2.95 1.38; Sn -2.42 -0.04 2.35; Zn 3.27 -0.57 -1.08", "formation_energy_eV": {"r²SCAN": 0.62, "HSE06": 0.52, "DD-PBE0": 0.17, "HISS": 0.08, "HSE06, relaxed": 0.48}}, {"hydrogen_is": "H on metal", "hydrogen": [{"nearest_O_Å": 2.492, "its_metals": "Sn at 1.78 Å (5 O), Sn at 1.92 Å (5 O)", "Bader_charge_e": -0.45}], "H's_wavenumbers_cm⁻¹": [1855, 799, 750], "film's_change": {"furthest_move": "O by 1.24 Å", "move_over_0.5_Å": "6 O, 3 Zn and 1 Sn", "bonds_broken": "1 Ga–O, 1 Sn–O and 3 Zn–O", "bonds_made": "2 Sn–O and 4 Zn–O"}, "atoms_within_3.5_Å_xyz": "H 0.00 0.00 0.00; Sn 0.37 0.06 1.74; Sn -1.02 -0.94 -1.34; O 0.72 -1.96 -1.35; O -0.30 0.68 -2.39; O -1.57 0.60 2.00; O 0.43 2.27 1.35; O 2.30 -0.53 1.28; O -2.58 0.27 -1.06; O -1.90 -2.16 0.14; O 0.35 -1.93 2.23; Zn 0.65 3.02 -0.46; Zn -2.59 -1.00 1.60; O -1.38 2.96 -0.63; Sn -1.76 2.58 1.41; Zn -1.99 1.81 -2.18", "formation_energy_eV": {"r²SCAN": 0.71, "HSE06": 0.49, "DD-PBE0": 0.13, "HISS": -0.09, "HSE06, relaxed": 0.44}, "notes": ["It came from the search at a single site, whose runs are in that one's record.", "The film doesn't go back once this form is undone, but in r²SCAN stays 0.27 eV over where it began, which could hide a gain of its own."]}, {"hydrogen_is": "H on metal", "hydrogen": [{"nearest_O_Å": 2.46, "its_metals": "Sn at 1.77 Å (5 O), Sn at 1.94 Å (5 O)", "Bader_charge_e": -0.45}], "H's_wavenumbers_cm⁻¹": [1844, 786, 754], "film's_change": {"furthest_move": "O by 1.25 Å", "move_over_0.5_Å": "4 O, 2 Zn and 1 Sn", "bonds_broken": "1 Sn–O and 2 Zn–O", "bonds_made": "2 Sn–O and 2 Zn–O"}, "atoms_within_3.5_Å_xyz": "H 0.00 0.00 0.00; Sn 0.40 0.03 1.73; Sn -1.01 -0.93 -1.37; O 0.74 -1.92 -1.34; O -0.28 0.68 -2.40; O -1.54 0.57 2.02; O 0.46 2.26 1.34; O 2.33 -0.55 1.27; O -2.56 0.29 -1.06; O -1.89 -2.18 0.08; O 0.40 -1.98 2.20; Zn 0.71 3.04 -0.45; Zn -2.56 -1.01 1.56; O -1.34 2.96 -0.62; Sn -1.72 2.56 1.43; Zn -1.95 1.83 -2.16", "formation_energy_eV": {"r²SCAN": 0.77, "HSE06": 0.58, "DD-PBE0": 0.23, "HISS": 0.08, "HSE06, relaxed": 0.54}}], "level_(+1/−1)_with_H⁻_alone_at_−1,_from_the_conduction_edge_eV": {"r²SCAN": 0.87, "HSE06": 0.73, "DD-PBE0": 0.38, "HISS": 0.3, "HSE06, relaxed": 0.69}, "methods_agree_on_its_sign": true, "lowest_hydroxyls_beside_two_trapped_electrons_at_charge_−1,_from_375_starts": [{"hydrogen_is": "a hydroxyl", "hydrogen": [{"nearest_O_Å": 0.991, "next_O_Å": 1.66, "between_those_O_Å": 2.57, "nearest_O's_metals": "Zn at 1.91 Å (4 O), Zn at 1.92 Å (4 O)", "Bader_charge_e": 0.61}], "trapped_electrons": {"of_the_highest_filled_level": "Sn with 4 O has 34% (and gains 1.12 e)"}, "H's_wavenumbers_cm⁻¹": [3166, 1181, 910], "film's_change": {"furthest_move": "O by 1.73 Å", "move_over_0.5_Å": "9 O, 1 Sn, 4 Zn, 1 Ga and 1 In", "bonds_broken": "1 Ga–O, 3 Sn–O and 5 Zn–O", "bonds_made": "1 In–O, 1 Ga–O, 1 Sn–O and 4 Zn–O"}, "atoms_within_3.5_Å_xyz": "H 0.00 0.00 0.00; O 0.84 -0.32 -0.41; O -1.08 1.22 0.32; Zn 0.46 -0.29 -2.29; Zn 1.85 -1.13 1.01; In 0.48 2.41 -0.47; Sn -2.22 -1.61 -0.87; O -1.52 -0.40 -2.44; O 0.53 -2.35 1.78; O 0.31 1.73 -2.44; In -0.93 1.50 2.44; Zn -2.94 1.38 0.22; O 2.72 0.36 1.91; O 0.06 -0.03 3.36; O -0.51 -3.22 -1.06; O 0.49 3.04 1.57", "formation_energy_eV": {"r²SCAN": 0.0, "HSE06": -0.28, "DD-PBE0": -0.64, "HISS": -0.78, "HSE06, relaxed": -0.34}, "notes": ["The film doesn't go back once this form is undone, but in r²SCAN stays 0.41 eV over where it began, which could hide a gain of its own."]}, {"hydrogen_is": "a hydroxyl", "hydrogen": [{"nearest_O_Å": 0.973, "next_O_Å": 2.08, "between_those_O_Å": 2.97, "nearest_O's_metals": "Ga at 1.90 Å (5 O), Ga at 1.98 Å (6 O), In at 2.61 Å (7 O)", "Bader_charge_e": 0.62}], "trapped_electrons": {"of_the_highest_filled_level": "Sn with 5 O has 18% (and gains 0.59 e), Sn with 5 O has 14% (and gains 0.49 e)", "closest_of_those_metals": "Sn–Sn at 2.99 Å, against 3.82 in the perfect film"}, "H's_wavenumbers_cm⁻¹": [3552, 959, 591], "film's_change": {"furthest_move": "O by 1.22 Å", "move_over_0.5_Å": "10 O, 1 Sn, 2 Zn and 1 Ga", "bonds_broken": "1 Sn–O and 6 Zn–O", "bonds_made": "2 Ga–O, 2 Sn–O and 5 Zn–O"}, "atoms_within_3.5_Å_xyz": "H 0.00 0.00 0.00; O 0.38 -0.11 0.89; O -0.33 -0.69 -1.94; O 0.35 1.90 -0.93; Ga -0.52 -1.31 2.05; In 2.43 1.12 -0.17; O 2.43 -0.92 -0.73; Zn -0.92 2.51 0.61; O -1.10 -2.49 0.60; Ga 1.00 1.00 2.41; Zn -1.58 -1.99 -1.24; Ga 1.49 -1.02 -2.28; Sn -0.38 1.30 -2.80; O -2.11 -0.35 2.28; O 1.77 2.45 1.36; O -3.16 -0.73 -0.98; O -0.57 2.10 2.62; O -2.73 1.95 0.82", "formation_energy_eV": {"r²SCAN": 0.3, "HSE06": 0.05, "DD-PBE0": -0.29, "HISS": -0.27, "HSE06, relaxed": 0.01}, "notes": ["The film doesn't go back once this form is undone, but in r²SCAN stays 0.24 eV over where it began, which could hide a gain of its own."]}], "that_level_with_the_lower_of_H⁻_and_a_hydroxyl_beside_two_trapped_electrons_eV": {"r²SCAN": 0.56, "HSE06": 0.34, "DD-PBE0": 0.0, "HISS": -0.04, "HSE06, relaxed": 0.29}, "methods_agree_on_that_one's_sign": false, "notes": ["The defect was undone at 57 minima of charge +1, and the film gained under 0.05 eV at each."], "run_times": ["rough r²SCAN relaxations of a search, in our DFT code, 168 runs (145 to 146 atoms): 57 to 4,308 s each on 4 vCPUs (AMD EPYC, Intel Xeon).", "r²SCAN single points at the search's sites, with the search for lower states, in our DFT code, 4 runs (146 atoms): 55 to 123 s each on one H100.", "r²SCAN relaxation and single point, in our DFT code, 15 runs (145 to 146 atoms): 116 to 340 s each on 8 vCPUs (AMD EPYC, Intel Xeon).", "single points in HSE06, DD-PBE0, HISS, with the search for lower states, in our DFT code, 25 runs (145 to 146 atoms): 37 to 66 s each on one H100.", "HSE06 relaxation and single point, in our DFT code, 13 runs (145 to 146 atoms): 21 to 41 s each on one H100.", "single points in r²SCAN, HSE06, DD-PBE0, HISS, with the search for lower states, in our DFT code (145 atoms): 113 s on one H100.", "single points in HSE06, with the search for lower states, in our DFT code (145 atoms): 32 s on one H100.", "the whole cell's rough r²SCAN force constants, by finite differences, in our DFT code, 20 runs (146 atoms): 106 to 154 s each on one H100.", "r²SCAN saddle search and single point, in our DFT code, 12 runs (146 atoms): 151 to 653 s each on 8 vCPUs (AMD EPYC, Intel Xeon).", "HSE06 saddle search and single point, in our DFT code, 12 runs (146 atoms): 25 to 71 s each on one H100.", "the molecule H₂ in each method, in our DFT code (2 atoms): 61 s on one H200.", "r²SCAN force constants by finite differences, in our DFT code, 12 runs (146 atoms): 155 to 945 s each on 8 vCPUs (AMD EPYC, Intel Xeon)."]}